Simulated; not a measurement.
{"formula": "C18H26F12HgN2P2S2", "space_group": "P-1", "property": "spin–orbit splittings at the band edges", "method": {"name": "r²SCAN with spin–orbit coupling", "program": "dft", "known_error": "In our tests on 11 semiconductors with no atom heavier than tellurium, r²SCAN's split-off energies were typically 5% under the measured ones (in Carrier and Wei, arXiv:cond-mat/0403409), while its gaps are usually too narrow, and its spin splittings have had only one test against measurement (Sakano et al., arXiv:1205.3005)."}, "notes": ["The bands, and so the gap, were made self-consistent with spin–orbit coupling, with no atom moved.", "The crystal has an inversion, which with time reversal keeps every level twofold, so no band's spins are split.", "Coordinates of k are in the reciprocal axes of the conventional cell.", "The remaining notes are on the crystal's structure and ground state.", "In a crystal of molecules, the gap in r²SCAN+rVV10 was typically 35 to 45% narrower than by G₀W₀ in our tests."], "structure": {"cell": {"a": 5.954, "b": 8.333, "c": 12.905, "alpha": 74.58, "beta": 81.85, "gamma": 87}, "sites": [["N", "2i", 0.3839, 0.6832, 0.6791], ["H", "2i", 0.0537, 0.6774, 0.6391], ["H", "2i", 0.0782, 0.7963, 0.7335], ["H", "2i", 0.0898, 0.5734, 0.7761], ["H", "2i", 0.1925, 0.5198, 0.0368], ["H", "2i", 0.3623, 0.552, 0.1905], ["H", "2i", 0.3725, 0.9513, 0.7592], ["H", "2i", 0.3654, 0.1696, 0.4329], ["H", "2i", 0.366, 0.4749, 0.3779], ["H", "2i", 0.3617, 0.5289, 0.5773], ["H", "2i", 0.3822, 0.9418, 0.6019], ["H", "2i", 0.3982, 0.4193, 0.7117], ["H", "2i", 0.3781, 0.8088, 0.5148], ["H", "2i", 0.4535, 0.0175, 0.0895], ["Hg", "1a", 0, 0, 0], ["C", "2i", 0.1305, 0.6831, 0.7096], ["C", "2i", 0.2893, 0.4166, 0.0808], ["C", "2i", 0.3107, 0.2671, 0.0509], ["C", "2i", 0.3871, 0.4353, 0.1685], ["C", "2i", 0.4358, 0.1362, 0.1096], ["C", "2i", 0.4512, 0.5268, 0.6455], ["C", "2i", 0.4503, 0.8278, 0.5833], ["C", "2i", 0.4657, 0.8463, 0.8033], ["C", "2i", 0.4921, 0.6969, 0.7737], ["P", "2i", 0.05, 0.8089, 0.3434], ["S", "2i", 0.1902, 0.2542, 0.9356], ["F", "2i", 0.0226, 0.9438, 0.228], ["F", "2i", 0.0386, 0.6591, 0.2865], ["F", "2i", 0.0607, 0.9593, 0.3993], ["F", "2i", 0.0744, 0.6744, 0.4579], ["F", "2i", 0.2233, 0.194, 0.6268], ["F", "2i", 0.3218, 0.8122, 0.3126]], "relaxed_in": "r²SCAN+rVV10", "starting_structure": "a measured one from the Crystallography Open Database"}, "values": {"r²SCAN_gap_without_the_coupling_eV": 2.97, "r²SCAN_gap_with_the_coupling_eV": 2.97, "valence_top_at": "near k = (0.33, 0.17, 0)", "conduction_bottom_at": "zone-boundary point k = (0.5, 0, 0.5)", "valence_spin_splitting_meV": 0, "valence_spin_splitting_coefficient_α_eV_Å": 0, "conduction_spin_splitting_meV": 0, "conduction_spin_splitting_coefficient_α_eV_Å": 0}, "ground_state": {"method": "r²SCAN+rVV10", "program": "dft", "energy_above_hull_meV_per_atom": 110, "magnetic_order": "none"}, "notes_on_the_results": {"notes": ["Without the coupling, neither edge is a threefold level that lies clear of the other bands, so no split-off energy is given.", "The remaining notes are on the crystal's structure and ground state.", "Its volume ends 6% smaller than in the measured structure from which it began. The calculation leaves out thermal and zero-point expansion."]}, "run_times": {"this_property": ["r²SCAN single point, 2 runs (63 atoms): 9 s (20 k-points) and 47 s (80 k-points) on 16 vCPUs.", "r²SCAN single point with band energies, 3 runs (63 atoms, 20 k-points): from 16 s (bands at 59 k-points) to 28 s (bands at 15 k-points) on 16 vCPUs, summing to 71 s.", "r²SCAN+SOC single point with band energies (63 atoms, 20 k-points, with a search for the band edges over many further k-points): 28 s on 16 vCPUs (AMD EPYC).", "Together these used 41 vCPU-minutes."]}}